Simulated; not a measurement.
{"formula": "CsTlSc2S4", "space_group": "P-6m2", "property": "spin–orbit splittings at the band edges", "method": {"name": "r²SCAN with spin–orbit coupling", "program": "dft", "known_error": "In our tests on 11 semiconductors with no atom heavier than tellurium, r²SCAN's split-off energies were typically 5% under the measured ones (in Carrier and Wei, arXiv:cond-mat/0403409), while its gaps are usually too narrow, and its spin splittings have had only one test against measurement (Sakano et al., arXiv:1205.3005)."}, "notes": ["The bands, and so the gap, were made self-consistent with spin–orbit coupling, with no atom moved.", "The ground state's gap with the coupling is from another run, whose band edges were sought in another way.", "The remaining notes are on the crystal's structure and ground state.", "The gap in r²SCAN is typically 20 to 30% too narrow, by our tests."], "structure": {"cell": {"a": 3.834, "c": 15.414}, "sites": [["Cs", "1a", 0, 0, 0], ["Tl", "1d", "1/3", "2/3", 0.5], ["Sc", "2i", "2/3", "1/3", 0.2594], ["S", "2g", 0, 0, 0.3498], ["S", "2h", "1/3", "2/3", 0.1687]], "relaxed_in": "r²SCAN", "starting_structure": "a calculated one from the Open Quantum Materials Database"}, "values": {"r²SCAN_gap_without_the_coupling_eV": 1.61, "r²SCAN_gap_with_the_coupling_eV": 1.52, "valence_top_at": "A", "conduction_bottom_at": "H", "valence_spin_splitting_meV": 0, "valence_spin_splitting_coefficient_α_eV_Å": "under 0.05", "conduction_spin_splitting_meV": 580}, "ground_state": {"method": "r²SCAN", "program": "dft", "energy_above_hull_meV_per_atom": 8, "magnetic_order": "none"}, "notes_on_the_results": {"notes": ["Without the coupling, neither edge is a threefold level that lies clear of the other bands, so no split-off energy is given.", "Spins at the valence edge: the band's two branches lie within 1 meV of each other. Near A they have no splitting that is linear in k, or one with a coefficient under 0.05 eV Å.", "Spins at the conduction edge: the band's two branches lie 578 meV apart, with their spins along [0 0 1]. The edge is a valley away from the k-points at which time reversal makes them meet, so it has no linear coefficient. Of such points the band comes nearest to the edge at M, 40 meV higher, near which its branches part by 2αk, with α of 0.26 eV Å along [0 0 1], 0.07 along [0 1 0], and next to nothing at right angles to both."]}, "run_times": {"this_property": ["r²SCAN+SOC single point with band energies (8 atoms, 72 k-points, with a search for the band edges over many further k-points): 22 s on 16 vCPUs (Intel Xeon)."]}}